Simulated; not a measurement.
{"formula": "Sc2MgAg2Au2In", "space_group": "P-4m2", "property": "Mössbauer parameters", "of": {"nucleus": "197Au"}, "method": {"name": "r²SCAN", "program": "dft", "known_error": "Those of linear gold(I) were 11 to 38% too small, and those of square-planar gold(III) up to 1.9 mm/s off, most of all where the measured one is near zero."}, "notes": ["Spin–orbit coupling is left out, which can move the gradients at and beside Au and In. In our tests it moved some heavy elements' by next to nothing, and Bi's in Bi₂Se₃ by over half.", "The line was fitted to shifts from −1.47 to +2.45 mm/s, so one outside that range may be further off."], "structure": {"cell": {"a": 4.71, "c": 6.775}, "sites": [["Sc", "1a", 0, 0, 0], ["Sc", "1c", 0.5, 0.5, 0.5], ["Mg", "1b", 0.5, 0.5, 0], ["Ag", "2g", 0, 0.5, 0.2439], ["Au", "2g", 0, 0.5, 0.7641], ["In", "1d", 0, 0, 0.5]], "relaxed_in": "r²SCAN", "starting_structure": "a calculated one from the Open Quantum Materials Database"}, "values": {"sites": {"Au": {"isomer_shift_mm_per_s": null, "quadrupole_splitting_mm_per_s": 0.19, "Vzz_1e21_V_per_m2": 1.75, "asymmetry": 0.54, "Vzz_axis": "at right angles to c"}}}, "ground_state": {"method": "r²SCAN", "program": "dft", "energy_above_hull_meV_per_atom": 35, "magnetic_order": "none"}, "notes_on_the_results": {"notes": ["The parameters are for atoms at rest. Velocities are for the γ ray of 77.3 keV. The splitting has the sign of eQVzz, for the ground level's tabulated quadrupole moment Q of +547 mb (Stone, IAEA, INDC(NDS)-0833, 2021).", "At Au the isomer shift comes out as +4.88 mm/s.", "At Au, a coarser mesh of k-points changes the quadrupole splitting by 0.01 mm/s.", "By Löwdin's projections in the DFT code, Au's d orbitals hold 9.65 electrons, and dxy + dx²−y² − (dxz + dyz)/2 − dz² is +0.02, with z along the axis of Vzz. These counts move charge from anions to cations, so they compare only between sites with like neighbours, and to about 0.03 electron. A positive imbalance makes Vzz more positive, but uneven p orbitals, which aren't counted, often outweigh it.", "The isomer shift is against a source in Pt, from the density at the nucleus by a straight line that is fitted to the measured shifts of 12 sites. It misses those by nearly a fifth of their range, so the shift isn't given as a value."]}, "run_times": {"this_property": ["r²SCAN single point with electric field gradients (8 atoms, 2,592 k-points): 2.2 min on 4 vCPUs (Intel Xeon).", "r²SCAN single point with electric field gradients on a coarser k-mesh as a check (8 atoms, 1,200 k-points): 68 s on 4 vCPUs (Intel Xeon).", "r²SCAN single point (8 atoms, 576 k-points): 36 s on 4 vCPUs (AMD EPYC).", "Together these used 16 vCPU-minutes."]}}